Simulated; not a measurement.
{"material": "KTa₀.₅Sb₀.₅O₃/Y₀.₅Bi₀.₅ScO₃ on NdScO₃(001)", "family": "junctions of perovskite oxides", "design": {"substrate": "NdScO3", "face": "001", "first": "KTa0.5Sb0.5O3", "second": "Y0.5Bi0.5ScO3"}, "junction": "KTa₀.₅Sb₀.₅O₃/Y₀.₅Bi₀.₅ScO₃ on NdScO₃(001)", "structure": "perovskite", "substrate": "NdScO₃", "face": "(001)", "method": {"program": "dft", "version": "0.2.0 for most permittivities and relaxations of superlattices", "settings": "PAW at 520 eV. Each layer is relaxed in r²SCAN as a strained bulk crystal. Its band edges are those of a dielectric-dependent hybrid, which is PBE0 with its share of exact exchange set once to the inverse of the layer's electronic permittivity in r²SCAN. r²SCAN adds the shifts from a finer k-mesh and from spin–orbit coupling. The potentials at the atoms of an r²SCAN superlattice line up the two layers, whose middles are held while the interfaces relax, and the barriers are the mean of its two interfaces'."}, "check_against_measurements": {"summary": "The barrier for holes was compared with five measured junctions (Schafranek et al., 2011; Treske et al., 2015; Baniecki et al., 2017; Kim et al., 2019; Hoffmann et al., 2026), which are too few for a verdict. Two of the five are photoemission values that their authors think 0.3 and 0.4 eV too small, and two more junctions were left out since laboratories disagree. Its mean error was 0.58 eV in a value, more than the measured values' mean size of 0.34 eV, and 0.43 eV in a change between two junctions, which beats predicting no change (0.73 eV) only through one of the five. Two barriers calculated as 1.1 eV were measured as 0.16 and 0.30 eV, and one calculated as −0.54 eV as 0.15 eV. HSE06, which hadn't been chosen beforehand, did better on the same five, with 0.37 eV in a value and 0.16 eV in a change. The barrier for electrons did worse than predicting no change, with a mean error of 1.2 eV on six junctions, whose values were derived from valence offsets and gaps, or from tunnelling fits that their authors call underestimates (Kim et al., 2017 and 2019; Cho et al., 2021). Alloys and the gaps are unchecked.", "properties": {"barrier for holes": {"bar": "missed, with too few cases, an error in a change of 0.43 eV, against a bar of 0.35 and 0.73 for predicting no change, and an error in a value of 0.58 eV, against a bar of 0.17", "least_change_taken_as_resolved": "0.75 eV"}}, "failed": {"barrier for electrons": "an error in a change of 0.83 eV, against a bar of 0.13 and 0.27 for predicting no change"}}, "warnings": "An alloy is one small ordered cell, the interfaces are undoped, and the atoms don't vibrate. Whether a layer could be grown, or would relax its strain, separate or take another structure, is untested. Each bulk layer keeps a centre of inversion, so a ferroelectric is calculated unpolarised. The superlattice's free planes can polarise. In five junctions with a titanate, barring their moves in the plane changed the r²SCAN line-up by up to 0.05 eV. Relaxed in the DFT code's r²SCAN, eleven alloys' lattice constants lay from 0.1% below to 0.8% above the interpolated ones, so an alloy's strains can be out by that much. Two B cations in equal amounts are in rock-salt order, whose gap may be far from a random alloy's. The layers share an AO plane at one interface and a BO₂ plane at the other, and the barriers are the mean of the two. Those planes leave no charge even where the cations' valences differ, so any electron gas is left out.", "definitions": "The barrier for electrons is the second layer's conduction edge less the first's, and that for holes is the first's valence edge less the second's. Of the four methods, the last is the result, and the only one that the check against measurements speaks of. The substrate only sets the lattice in the plane. Strain is positive under tension, against a lattice that in an alloy is interpolated linearly between calculated ones.", "barriers_from_the_first_layer_into_the_second_eV": {"r²SCAN": {"electrons": 1.314, "holes": -0.617}, "HSE06": {"electrons": 1.324, "holes": -0.924}, "dielectric-dependent hybrid": {"electrons": 1.187, "holes": -1.113}, "that hybrid with spin–orbit coupling": {"electrons": 0.561, "holes": -1.113}}, "calculated_alignment": "staggered (type II)", "layers": [{"material": "KTa₀.₅Sb₀.₅O₃", "is_an_ordered_model_of_an_alloy": true, "strains_along_the_cell_vectors_in_the_plane_percent": [1.03, 1.03], "principal_strains_in_the_plane_percent": [1.03, 1.03], "strain_along_the_growth_percent": -0.5, "mean_bonds_A": {"Ta–O": 1.997, "Sb–O": 2.001}, "mean_B_O_B_angles_degrees": {"in the plane": 180.0, "across the plane": 179.9}, "electronic_permittivity_r2scan": 4.23, "share_of_exact_exchange": 0.236, "orbitals_of_the_edges_r2scan": {"valence": {"O 2p": 1.0}, "conduction": {"O 2s": 0.199, "O 2p": 0.15, "Ta 6s": 0.011, "Ta 5d": 0.264, "Sb 5s": 0.374}}, "gap_eV": {"r²SCAN": 3.075, "HSE06": 4.14, "dielectric-dependent hybrid": 4.758, "that hybrid with spin–orbit coupling": 4.753}, "structure_before_relaxing_A": {"symbols": ["O", "O", "O", "O", "O", "O", "O", "O", "O", "O", "O", "O", "Ta", "Sb", "Sb", "Ta", "K", "K", "K", "K"], "cell": [[5.683, 0.0, 0.0], [0.0, 5.683, 0.0], [0.0, 0.0, 7.905194]], "positions": [[1.278675, 1.562825, -0.197653], [4.120175, 1.278675, 0.197653], [1.562825, 4.404325, -0.197653], [4.404325, 4.120175, 0.197653], [0.284116, 0.0, 1.976298], [2.557384, 2.8415, 1.976298], [1.278675, 1.562825, 4.15025], [4.120175, 1.278675, 3.754943], [1.562825, 4.404325, 4.15025], [4.404325, 4.120175, 3.754943], [-0.284116, 0.0, 5.928895], [3.125616, 2.8415, 5.928895], [0.0, 0.0, 0.0], [2.8415, 2.8415, 0.0], [0.0, 0.0, 3.952597], [2.8415, 2.8415, 3.952597], [2.8415, 0.0, 1.976298], [0.0, 2.8415, 1.976298], [2.8415, 0.0, 5.928895], [0.0, 2.8415, 5.928895]]}, "structure_after_relaxing_A": {"symbols": ["O", "O", "O", "O", "O", "O", "O", "O", "O", "O", "O", "O", "Ta", "Sb", "Sb", "Ta", "K", "K", "K", "K"], "cell": [[5.683, 0.0, 0.0], [0.0, 5.683, 0.0], [-0.001013, 0.0, 7.913986]], "positions": [[1.417711, 1.418688, 7.913292], [4.2643, 1.4187, 0.000693], [1.417687, 4.2643, 7.913293], [4.264276, 4.264312, 0.000694], [0.000664, -0.000208, 1.978859], [2.84033, 2.841292, 1.978134], [1.422293, 1.4228, 3.957685], [4.259717, 1.422812, 3.956299], [1.422269, 4.260188, 3.957687], [4.259694, 4.2602, 3.9563], [5.681323, 0.000208, 5.935127], [2.841657, 2.841708, 5.935852], [0.0, 0.0, 0.0], [2.8415, 2.8415, 0.0], [-0.000507, 0.0, 3.956993], [2.840993, 2.8415, 3.956993], [2.841156, -9.7e-05, 1.978504], [-0.000163, 2.841403, 1.978489], [2.840831, 9.7e-05, 5.935482], [-0.000851, 2.841597, 5.935497]]}}, {"material": "Y₀.₅Bi₀.₅ScO₃", "is_an_ordered_model_of_an_alloy": true, "strains_along_the_cell_vectors_in_the_plane_percent": [0.83, 0.83], "principal_strains_in_the_plane_percent": [0.83, 0.83], "strain_along_the_growth_percent": -0.79, "mean_bonds_A": {"Sc–O": 2.117}, "mean_B_O_B_angles_degrees": {"in the plane": 142.7, "across the plane": 139.1}, "electronic_permittivity_r2scan": 5.17, "share_of_exact_exchange": 0.194, "orbitals_of_the_edges_r2scan": {"valence": {"O 2p": 0.827, "Bi 6s": 0.167}, "conduction": {"O 2s": 0.057, "O 2p": 0.096, "Sc 4s": 0.007, "Sc 3d": 0.35, "Y 4d": 0.127, "Bi 6p": 0.358}}, "gap_eV": {"r²SCAN": 3.772, "HSE06": 4.54, "dielectric-dependent hybrid": 4.832, "that hybrid with spin–orbit coupling": 4.202}, "structure_before_relaxing_A": {"symbols": ["O", "O", "O", "O", "O", "O", "O", "O", "O", "O", "O", "O", "Sc", "Sc", "Sc", "Sc", "Y", "Bi", "Y", "Bi"], "cell": [[5.683, 0.0, 0.0], [0.0, 5.683, 0.0], [0.0, 0.0, 7.930386]], "positions": [[1.278675, 1.562825, -0.198272], [4.120175, 1.278675, 0.198272], [1.562825, 4.404325, -0.198272], [4.404325, 4.120175, 0.198272], [0.284132, 0.0, 1.982596], [2.557368, 2.8415, 1.982596], [1.278675, 1.562825, 4.163465], [4.120175, 1.278675, 3.766921], [1.562825, 4.404325, 4.163465], [4.404325, 4.120175, 3.766921], [-0.284132, 0.0, 5.947789], [3.125632, 2.8415, 5.947789], [0.0, 0.0, 0.0], [2.8415, 2.8415, 0.0], [0.0, 0.0, 3.965193], [2.8415, 2.8415, 3.965193], [2.8415, 0.0, 1.982596], [0.0, 2.8415, 1.982596], [2.8415, 0.0, 5.947789], [0.0, 2.8415, 5.947789]]}, "structure_after_relaxing_A": {"symbols": ["O", "O", "O", "O", "O", "O", "O", "O", "O", "O", "O", "O", "Sc", "Sc", "Sc", "Sc", "Y", "Bi", "Y", "Bi"], "cell": [[5.683, 0.0, 0.0], [0.0, 5.683, 0.0], [0.0, 0.0, 7.906673]], "positions": [[1.128971, 1.714012, 7.38918], [3.887028, 1.063374, 0.461689], [1.795972, 4.619626, 7.444984], [4.554029, 3.968988, 0.517493], [0.716259, 0.176296, 1.976668], [2.176695, 3.155971, 1.976668], [1.128971, 1.714012, 4.47083], [3.887028, 1.063374, 3.491647], [1.795972, 4.619626, 4.415026], [4.554029, 3.968988, 3.435843], [4.966741, -0.176296, 5.930005], [3.506305, 2.527029, 5.930005], [0.0, 0.0, -0.0], [2.8415, 2.8415, -0.0], [0.0, 0.0, 3.953337], [2.8415, 2.8415, 3.953337], [2.889343, -0.293588, 1.976668], [-0.07767, 2.627603, 1.976668], [2.793657, 0.293588, 5.930005], [0.07767, 3.055397, 5.930005]]}}], "superlattice": {"thicknesses_A": {"KTa₀.₅Sb₀.₅O₃": 21.8, "Y₀.₅Bi₀.₅ScO₃": 25.7}, "atoms_held": [1, 3, 6, 8, 11, 14, 17, 20, 23, 26, 29, 31, 34, 36, 39, 42, 45, 48, 51, 53, 56, 59, 63, 66, 70, 73, 76, 79, 82, 85, 89, 92, 95, 98, 102, 105, 108, 111, 115, 118], "structure_before_relaxing_A": {"symbols": ["O", "O", "O", "O", "O", "O", "O", "O", "O", "O", "O", "O", "O", "O", "O", "O", "O", "O", "O", "O", "O", "O", "O", "O", "O", "O", "O", "O", "O", "O", "O", "O", "O", "Ta", "Ta", "Ta", "Sb", "Sb", "Sb", "Sb", "Sb", "Ta", "Ta", "Ta", "K", "K", "K", "K", "K", "K", "K", "K", "K", "K", "K", "O", "O", "O", "O", "O", "O", "O", "O", "O", "O", "O", "O", "O", "O", "O", "O", "O", "O", "O", "O", "O", "O", "O", "O", "O", "O", "O", "O", "O", "O", "O", "O", "O", "O", "O", "O", "O", "O", "O", "Sc", "Sc", "Sc", "Sc", "Sc", "Sc", "Sc", "Sc", "Sc", "Sc", "Sc", "Sc", "Sc", "Y", "Y", "Y", "Bi", "Bi", "Bi", "Y", "Y", "Y", "Y", "Bi", "Bi", "Bi"], "cell": [[5.683, 0.0, 0.0], [0.0, 5.683, 0.0], [-0.002786, 0.0, 47.460149]], "positions": [[1.415938, 1.418688, 47.459455], [1.417711, 1.418688, 7.913292], [1.416698, 1.418688, 15.827278], [4.263287, 1.4187, 7.914679], [4.262274, 1.4187, 15.828665], [1.415914, 4.2643, 47.459456], [1.417687, 4.2643, 7.913293], [1.416674, 4.2643, 15.827279], [4.263263, 4.264312, 7.91468], [4.26225, 4.264312, 15.828666], [0.000664, 5.682792, 1.978859], [-0.000349, 5.682792, 9.892845], [5.681638, 5.682792, 17.806831], [2.84033, 2.841292, 1.978134], [2.839317, 2.841292, 9.89212], [2.838304, 2.841292, 17.806106], [1.422293, 1.4228, 3.957685], [1.42128, 1.4228, 11.871671], [1.420267, 1.4228, 19.785657], [4.259717, 1.422812, 3.956299], [4.258704, 1.422812, 11.870285], [4.257691, 1.422812, 19.784271], [1.422269, 4.260188, 3.957687], [1.421256, 4.260188, 11.871673], [1.420243, 4.260188, 19.785659], [4.259694, 4.2602, 3.9563], [4.258681, 4.2602, 11.870286], [4.257668, 4.2602, 19.784272], [5.681323, 0.000208, 5.935127], [5.68031, 0.000208, 13.849113], [2.841657, 2.841708, 5.935852], [2.840644, 2.841708, 13.849838], [2.839631, 2.841708, 21.763824], [0.0, -0.0, 0.0], [5.681987, -0.0, 7.913986], [5.680974, -0.0, 15.827972], [2.840487, 2.8415, 7.913986], [2.839474, 2.8415, 15.827972], [5.682493, -0.0, 3.956993], [5.68148, -0.0, 11.870979], [5.680467, -0.0, 19.784965], [2.840993, 2.8415, 3.956993], [2.83998, 2.8415, 11.870979], [2.838967, 2.8415, 19.784965], [2.841156, 5.682903, 1.978504], [2.840143, 5.682903, 9.89249], [2.83913, 5.682903, 17.806476], [5.682837, 2.841403, 1.978489], [5.681824, 2.841403, 9.892475], [5.680811, 2.841403, 17.806461], [2.840831, 9.7e-05, 5.935482], [2.839818, 9.7e-05, 13.849468], [5.682149, 2.841597, 5.935497], [5.681136, 2.841597, 13.849483], [5.680123, 2.841597, 21.763469], [1.126185, 1.714012, 23.222637], [1.126185, 1.714012, 31.12931], [1.126185, 1.714012, 39.035983], [3.884242, 1.063374, 24.201819], [3.884242, 1.063374, 32.108492], [3.884242, 1.063374, 40.015165], [3.887028, 1.063374, 0.461689], [1.793186, 4.619626, 23.278441], [1.793186, 4.619626, 31.185114], [1.793186, 4.619626, 39.091787], [4.551243, 3.968988, 24.257623], [4.551243, 3.968988, 32.164296], [4.551243, 3.968988, 40.070969], [4.554029, 3.968988, 0.517493], [0.713473, 0.176296, 25.716798], [0.713473, 0.176296, 33.623471], [0.713473, 0.176296, 41.530144], [2.173909, 3.155971, 25.716798], [2.173909, 3.155971, 33.623471], [2.173909, 3.155971, 41.530144], [1.126185, 1.714012, 28.21096], [1.126185, 1.714012, 36.117633], [1.126185, 1.714012, 44.024306], [3.884242, 1.063374, 27.231777], [3.884242, 1.063374, 35.13845], [3.884242, 1.063374, 43.045123], [1.793186, 4.619626, 28.155156], [1.793186, 4.619626, 36.061829], [1.793186, 4.619626, 43.968502], [4.551243, 3.968988, 27.175973], [4.551243, 3.968988, 35.082646], [4.551243, 3.968988, 42.989319], [4.963955, 5.506704, 21.763462], [4.963955, 5.506704, 29.670135], [4.963955, 5.506704, 37.576808], [4.963955, 5.506704, 45.483481], [3.503519, 2.527029, 29.670135], [3.503519, 2.527029, 37.576808], [3.503519, 2.527029, 45.483481], [5.680214, 0.0, 23.74013], [5.680214, 0.0, 31.646803], [5.680214, 0.0, 39.553476], [2.838714, 2.8415, 23.74013], [2.838714, 2.8415, 31.646803], [2.838714, 2.8415, 39.553476], [2.8415, 2.8415, -0.0], [5.680214, 0.0, 27.693467], [5.680214, 0.0, 35.60014], [5.680214, 0.0, 43.506813], [2.838714, 2.8415, 27.693467], [2.838714, 2.8415, 35.60014], [2.838714, 2.8415, 43.506813], [2.886557, 5.389412, 25.716798], [2.886557, 5.389412, 33.623471], [2.886557, 5.389412, 41.530144], [5.602544, 2.627603, 25.716798], [5.602544, 2.627603, 33.623471], [5.602544, 2.627603, 41.530144], [2.790871, 0.293588, 21.763462], [2.790871, 0.293588, 29.670135], [2.790871, 0.293588, 37.576808], [2.790871, 0.293588, 45.483481], [0.074884, 3.055397, 29.670135], [0.074884, 3.055397, 37.576808], [0.074884, 3.055397, 45.483481]]}, "structure_after_relaxing_A": {"symbols": ["O", "O", "O", "O", "O", "O", "O", "O", "O", "O", "O", "O", "O", "O", "O", "O", "O", "O", "O", "O", "O", "O", "O", "O", "O", "O", "O", "O", "O", "O", "O", "O", "O", "Ta", "Ta", "Ta", "Sb", "Sb", "Sb", "Sb", "Sb", "Ta", "Ta", "Ta", "K", "K", "K", "K", "K", "K", "K", "K", "K", "K", "K", "O", "O", "O", "O", "O", "O", "O", "O", "O", "O", "O", "O", "O", "O", "O", "O", "O", "O", "O", "O", "O", "O", "O", "O", "O", "O", "O", "O", "O", "O", "O", "O", "O", "O", "O", "O", "O", "O", "O", "Sc", "Sc", "Sc", "Sc", "Sc", "Sc", "Sc", "Sc", "Sc", "Sc", "Sc", "Sc", "Sc", "Y", "Y", "Y", "Bi", "Bi", "Bi", "Y", "Y", "Y", "Y", "Bi", "Bi", "Bi"], "cell": [[5.683, 0.0, 0.0], [0.0, 5.683, 0.0], [-0.002786, 0.0, 47.460149]], "positions": [[1.157859, 1.545125, 46.989393], [1.417711, 1.418688, 7.913292], [1.404461, 1.411196, 15.792926], [4.263287, 1.4187, 7.914679], [4.257138, 1.411955, 15.84776], [1.606416, 4.559693, 46.9698], [1.417687, 4.2643, 7.913293], [1.405307, 4.260758, 15.80212], [4.263263, 4.264312, 7.91468], [4.255809, 4.260357, 15.860349], [0.118618, 5.694055, 1.939438], [-0.000349, 5.682792, 9.892845], [5.76859, 5.685424, 17.82304], [2.740455, 2.848182, 2.027723], [2.839317, 2.841292, 9.89212], [2.71962, 2.811003, 17.785657], [1.421639, 1.400601, 3.993866], [1.42128, 1.4228, 11.871671], [1.470914, 1.309419, 20.047723], [4.268473, 1.405137, 3.922587], [4.258704, 1.422812, 11.870285], [4.221763, 1.393114, 19.648468], [1.41173, 4.254399, 3.995223], [1.421256, 4.260188, 11.871673], [1.427465, 4.262868, 19.929041], [4.269496, 4.258222, 3.921506], [4.258681, 4.2602, 11.870286], [4.237263, 4.248456, 19.630326], [5.663579, -0.003527, 5.940048], [5.68031, 0.000208, 13.849113], [2.857051, 2.837875, 5.949886], [2.840644, 2.841708, 13.849838], [3.109188, 2.712729, 21.661666], [-0.10625, 0.011563, -0.010053], [5.681987, 0.0, 7.913986], [5.687004, -0.002171, 15.822296], [2.840487, 2.8415, 7.913986], [2.828922, 2.836485, 15.820844], [5.685954, -0.012444, 3.967995], [5.68148, 0.0, 11.870979], [5.654726, 0.008332, 19.797841], [2.829284, 2.829005, 3.941626], [2.83998, 2.8415, 11.870979], [2.879715, 2.893626, 19.77634], [2.816858, 5.651427, 2.042093], [2.840143, 5.682903, 9.89249], [2.82374, 5.692056, 17.779101], [5.690247, 2.796559, 2.055197], [5.681824, 2.841403, 9.892475], [5.678851, 2.832831, 17.783353], [2.843821, -0.006245, 5.945683], [2.839818, 9.7e-05, 13.849468], [5.677907, 2.836523, 5.946038], [5.681136, 2.841597, 13.849483], [5.697216, 2.949395, 21.782077], [1.356745, 1.593099, 23.382726], [1.126185, 1.714012, 31.12931], [1.133778, 1.71277, 39.030312], [3.992677, 1.093305, 23.992387], [3.884242, 1.063374, 32.108492], [3.89898, 1.080128, 40.02549], [4.019955, 1.087269, 0.051152], [1.930713, 4.687618, 23.344309], [1.793186, 4.619626, 31.185114], [1.790668, 4.618408, 39.080329], [4.578832, 4.031056, 24.285821], [4.551243, 3.968988, 32.164296], [4.540945, 3.98827, 40.086098], [4.620403, 3.988829, 0.060214], [0.753801, 0.13172, 25.745415], [0.713473, 0.176296, 33.623471], [0.734082, 0.176596, 41.505826], [2.210328, 3.212252, 25.730183], [2.173909, 3.155971, 33.623471], [2.168715, 3.165036, 41.512677], [1.169041, 1.712235, 28.217345], [1.126185, 1.714012, 36.117633], [1.175303, 1.676262, 44.027019], [3.928151, 1.1005, 27.146791], [3.884242, 1.063374, 35.13845], [3.908202, 1.060874, 43.059562], [1.787426, 4.601584, 28.213097], [1.793186, 4.619626, 36.061829], [1.828058, 4.642432, 43.928476], [4.595663, 3.974095, 27.190447], [4.551243, 3.968988, 35.082646], [4.57912, 3.961278, 43.006772], [5.193465, 5.643587, 21.696046], [4.961965, 5.516269, 29.667396], [4.963955, 5.506704, 37.576808], [5.063022, 5.512948, 45.455025], [3.516932, 2.52643, 29.670068], [3.503519, 2.527029, 37.576808], [3.432046, 2.582787, 45.436288], [5.83499, 0.013246, 23.770339], [5.680214, 0.0, 31.646803], [5.687383, 0.00525, 39.540481], [2.825451, 2.897122, 23.767038], [2.838714, 2.8415, 31.646803], [2.834903, 2.847283, 39.545506], [2.864409, 2.901467, 0.001732], [5.709811, 0.021579, 27.69099], [5.680214, 0.0, 35.60014], [5.734988, 0.010311, 43.453135], [2.868381, 2.865741, 27.698574], [2.838714, 2.8415, 35.60014], [2.808456, 2.845543, 43.480758], [2.951342, 5.44068, 25.622706], [2.886557, 5.389412, 33.623471], [2.907952, 5.392975, 41.533409], [5.635157, 2.691087, 25.700663], [5.602544, 2.627603, 33.623471], [5.588999, 2.636015, 41.520411], [2.894588, 0.409173, 21.982915], [2.787808, 0.301497, 29.687191], [2.790871, 0.293588, 37.576808], [2.769047, 0.339652, 45.442777], [0.101908, 3.075399, 29.651003], [0.074884, 3.055397, 37.576808], [-0.020128, 3.078828, 45.508709]]}}, "run_times": ["r²SCAN relaxation of a strained layer in the DFT code, 4 runs (20 atoms): 31 to 80 s each on 16 vCPUs (AMD EPYC, Intel Xeon).", "r²SCAN bands and permittivity of a strained layer in the DFT code, 2 runs (20 atoms): 54 to 117 s each on 16 vCPUs (AMD EPYC).", "r²SCAN, HSE06, dielectric-dependent hybrid and spin–orbit levels of a strained layer in the DFT code, 2 runs (20 atoms): 133 to 136 s each on 16 vCPUs (AMD EPYC).", "r²SCAN relaxation of the superlattice (120 atoms): 244 s on 16 vCPUs (AMD EPYC)."]}